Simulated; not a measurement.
{"material": "Sr(111) on TaC(110) (rock salt structure)", "family": "metal films on conducting carbides and nitrides", "design": {"metal": "Sr(111)", "substrate": "TaC(110)"}, "interface": "Sr(111) on TaC(110) (rock salt structure)", "metal_structure": "fcc", "model": "A clean film on a clean face, at 0 K. It is strained to a common cell with at least six of its atoms to a layer, and never to a smaller one or a multiple of that, even where the two lattices match, so it usually meets the face at many different sites. The work of adhesion is the work to part them, or twice the metal's surface energy if that is less. The contact angle follows from it by the Young–Dupré equation.", "method": "r²SCAN+rVV10 with PAW at 450 eV, in the DFT code. The learned potential PET-MAD searched for the face's reconstruction and the film's placing, and DFT relaxed the lowest that it found, with the ceramic's lower half held and the film's outer layers rigid. There is no dipole correction. Each material's crystal and surface energy, and an insulator's band edges, were calculated once beforehand, and aren't among this design's timed runs.", "check_against_measurements": {"summary": "The work of adhesion was compared with published wetting, mostly read at second hand (Samsonov 1980, Xiao 1996, Nicholas 1998, Frage 2002, and others). Nearly all is of liquid drops, whose works were divided by 0.78, the median ratio of the liquids' measured tensions to the calculated surface energies. Only six pairs on these crystals were scored, too few for a verdict. Changes between Ag, Cu, Co and Ni on TiN were 0.89 J/m² off, against 1.68 for predicting none. The one change of substrate was 2.7 J/m² off, against a single doubtful angle for Co on ZrN, so the least change is supported only for a change of metal. On TiN and TiC, Ag, Cu, Co and Sn came out 0.5 to 1.2 J/m² too high. Pairs that reacted in the laboratory or were disputed were left out, though some are allowed here, such as Co on TiC. The angle was not scored, and the height is unchecked. Those six are all on the rock salt structure. Two that were found later, Cu on Mo₂C and Ag on Ti₂SnC, were missed by 0.1 and 0.2 J/m². The second was calculated to wet fully, so its value is just twice silver's surface energy. The other structures are unchecked, as are films of Sb, Bi and compounds.", "properties": {"work of adhesion": {"bar": "missed, with an error in a change of 1.30 J/m² where at most 0.45 was allowed, on 4 independent changes where 8 were needed", "least_change_taken_as_resolved": "1.5 J/m²"}}}, "caution": "Some of these results are doubtful; see the notes after them.", "work_of_adhesion_J_per_m2": 0.86, "work_to_part_J_per_m2": 2.8, "work_to_part_before_sides_relax_J_per_m2": 3.46, "work_to_part_by_PET_MAD_J_per_m2": 2.51, "given_back_as_sides_relax_J_per_m2": {"film": 0.59, "ceramic": 0.07}, "contact_angle_degrees": 0, "metal_surface_energy_J_per_m2": 0.43, "ceramic_surface_energy_mean_of_both_faces_J_per_m2": 3.75, "first_layer_above_highest_ceramic_atom_angstrom": 2.09, "first_layer_to_nearest_ceramic_atom": {"Sr–C": {"least_angstrom": 2.49, "mean_angstrom": 2.55, "film_atoms": 6, "film_atoms_near_the_least": 6, "near_means_within_angstrom": 0.35}, "Sr–Ta": {"least_angstrom": 3.45, "mean_angstrom": 3.5, "film_atoms": 6, "film_atoms_near_the_least": 6, "near_means_within_angstrom": 0.35}}, "in_the_top_angstrom_of_a_cell_of_the_bare_face": "1 C and 1 Ta", "area_angstrom2": 98.2, "film_principal_strains": [0.0385, -0.0108], "angle_as_laid_between_film_shortest_in_plane_bond_and_face_shortest_repeat_degrees": 31.2, "k_mesh": [6, 1, 1], "structure_relaxed_by_PET_MAD": {"cell_angstrom": [[0.0, 4.454, 0.0], [-22.047, 0.0, 0.0], [0.0, 0.0, 31.865]], "elements": ["C", "C", "C", "C", "C", "C", "C", "Ta", "Ta", "Ta", "Ta", "Ta", "Ta", "Ta", "C", "C", "C", "C", "C", "C", "C", "Ta", "Ta", "Ta", "Ta", "Ta", "Ta", "Ta", "C", "C", "C", "C", "C", "C", "C", "Ta", "Ta", "Ta", "Ta", "Ta", "Ta", "Ta", "C", "C", "C", "C", "C", "C", "C", "Ta", "Ta", "Ta", "Ta", "Ta", "Ta", "Ta", "C", "C", "C", "C", "C", "C", "C", "Ta", "Ta", "Ta", "Ta", "Ta", "Ta", "Ta", "C", "C", "C", "C", "C", "C", "C", "Ta", "Ta", "Ta", "Ta", "Ta", "Ta", "Ta", "Sr", "Sr", "Sr", "Sr", "Sr", "Sr", "Sr", "Sr", "Sr", "Sr", "Sr", "Sr", "Sr", "Sr", "Sr", "Sr", "Sr", "Sr", "Sr", "Sr", "Sr", "Sr", "Sr", "Sr"], "positions_angstrom": [[-18.897, 2.229, 5.5], [-15.748, 2.229, 5.5], [-12.598, 2.229, 5.5], [-9.448, 2.229, 5.5], [-6.299, 2.229, 5.5], [-3.149, 2.229, 5.5], [-22.047, 2.229, 5.5], [-18.897, 0.002, 5.688], [-15.748, 0.002, 5.688], [-12.598, 0.002, 5.688], [-9.448, 0.002, 5.688], [-6.299, 0.002, 5.688], [-3.149, 0.002, 5.688], [-22.047, 0.002, 5.688], [-17.323, 0.002, 7.068], [-14.173, 0.002, 7.068], [-11.023, 0.002, 7.068], [-7.874, 0.002, 7.068], [-4.724, 0.002, 7.068], [-1.574, 0.002, 7.068], [-20.472, 0.002, 7.068], [-17.322, 2.229, 6.974], [-14.173, 2.229, 6.974], [-11.023, 2.229, 6.974], [-7.874, 2.229, 6.974], [-4.724, 2.229, 6.974], [-1.574, 2.229, 6.974], [-20.472, 2.229, 6.974], [-18.898, 2.227, 8.652], [-15.748, 2.227, 8.652], [-12.599, 2.227, 8.652], [-9.449, 2.227, 8.652], [-6.299, 2.227, 8.652], [-3.15, 2.227, 8.652], [0.0, 2.227, 8.652], [-18.898, 0.0, 8.652], [-15.748, 0.0, 8.652], [-12.599, 0.0, 8.652], [-9.449, 0.0, 8.652], [-6.299, 0.0, 8.652], [-3.15, 0.0, 8.652], [0.0, 0.0, 8.652], [-17.326, 0.0, 10.23], [-14.184, 0.001, 10.197], [-11.014, 0.0, 10.197], [-7.874, 0.0, 10.229], [-4.735, 0.0, 10.242], [-1.576, 0.0, 10.241], [-20.464, 0.0, 10.242], [-17.321, 2.227, 10.225], [-14.174, 2.227, 10.184], [-11.022, 2.227, 10.184], [-7.872, 2.228, 10.225], [-4.726, 2.227, 10.226], [-1.572, 2.227, 10.225], [-20.466, 2.227, 10.226], [-18.878, 2.227, 11.849], [-15.731, 2.228, 11.821], [-12.599, 2.228, 11.775], [-9.467, 2.227, 11.819], [-6.32, 2.227, 11.848], [-3.16, 2.227, 11.847], [-22.037, 2.227, 11.847], [-18.876, 0.001, 11.896], [-15.756, 0.001, 11.841], [-12.602, 0.001, 11.818], [-9.446, 0.001, 11.842], [-6.326, 0.001, 11.895], [-3.165, 0.001, 11.888], [-22.038, 0.001, 11.888], [-17.255, -0.002, 13.456], [-14.126, -0.003, 13.331], [-11.074, -0.002, 13.328], [-7.947, -0.004, 13.456], [-4.757, -0.002, 13.455], [-1.577, -0.002, 13.446], [-20.446, -0.002, 13.454], [-17.284, 2.23, 13.254], [-14.16, 2.232, 13.173], [-11.041, 2.233, 13.173], [-7.918, 2.229, 13.253], [-4.752, 2.23, 13.249], [-1.578, 2.23, 13.242], [-20.451, 2.23, 13.25], [-22.019, 4.463, 15.525], [-40.803, 8.922, 15.54], [-28.496, 4.462, 15.54], [-25.229, 8.922, 15.525], [-37.377, 4.463, 15.523], [-31.922, 8.919, 15.522], [-23.59, 2.261, 19.246], [-42.015, 4.49, 19.55], [-30.858, 2.26, 19.257], [-27.197, 4.494, 19.543], [-38.39, 2.255, 19.247], [-34.615, 4.483, 19.311], [-24.685, 4.495, 22.863], [-21.01, 2.268, 22.863], [-32.034, 4.495, 22.863], [-28.359, 2.268, 22.863], [-39.383, 4.495, 22.863], [-35.708, 2.268, 22.863], [-22.235, 4.495, 26.365], [-40.608, 6.722, 26.365], [-29.584, 4.495, 26.365], [-25.91, 6.722, 26.365], [-36.933, 4.495, 26.365], [-33.259, 6.722, 26.365]]}, "structure_relaxed_by_DFT": {"cell_angstrom": [[0.0, 4.454, 0.0], [-22.047, 0.0, 0.0], [0.0, 0.0, 31.865]], "elements": ["C", "C", "C", "C", "C", "C", "C", "Ta", "Ta", "Ta", "Ta", "Ta", "Ta", "Ta", "C", "C", "C", "C", "C", "C", "C", "Ta", "Ta", "Ta", "Ta", "Ta", "Ta", "Ta", "C", "C", "C", "C", "C", "C", "C", "Ta", "Ta", "Ta", "Ta", "Ta", "Ta", "Ta", "C", "C", "C", "C", "C", "C", "C", "Ta", "Ta", "Ta", "Ta", "Ta", "Ta", "Ta", "C", "C", "C", "C", "C", "C", "C", "Ta", "Ta", "Ta", "Ta", "Ta", "Ta", "Ta", "C", "C", "C", "C", "C", "C", "C", "Ta", "Ta", "Ta", "Ta", "Ta", "Ta", "Ta", "Sr", "Sr", "Sr", "Sr", "Sr", "Sr", "Sr", "Sr", "Sr", "Sr", "Sr", "Sr", "Sr", "Sr", "Sr", "Sr", "Sr", "Sr", "Sr", "Sr", "Sr", "Sr", "Sr", "Sr"], "positions_angstrom": [[-18.897, 2.229, 5.5], [-15.748, 2.229, 5.5], [-12.598, 2.229, 5.5], [-9.448, 2.229, 5.5], [-6.299, 2.229, 5.5], [-3.149, 2.229, 5.5], [-22.047, 2.229, 5.5], [-18.897, 0.002, 5.688], [-15.748, 0.002, 5.688], [-12.598, 0.002, 5.688], [-9.448, 0.002, 5.688], [-6.299, 0.002, 5.688], [-3.149, 0.002, 5.688], [-22.047, 0.002, 5.688], [-17.323, 0.002, 7.068], [-14.173, 0.002, 7.068], [-11.023, 0.002, 7.068], [-7.874, 0.002, 7.068], [-4.724, 0.002, 7.068], [-1.574, 0.002, 7.068], [-20.472, 0.002, 7.068], [-17.322, 2.229, 6.974], [-14.173, 2.229, 6.974], [-11.023, 2.229, 6.974], [-7.874, 2.229, 6.974], [-4.724, 2.229, 6.974], [-1.574, 2.229, 6.974], [-20.472, 2.229, 6.974], [-18.898, 2.227, 8.652], [-15.748, 2.227, 8.652], [-12.599, 2.227, 8.652], [-9.449, 2.227, 8.652], [-6.299, 2.227, 8.652], [-3.15, 2.227, 8.652], [0.0, 2.227, 8.652], [-18.898, 0.0, 8.652], [-15.748, 0.0, 8.652], [-12.599, 0.0, 8.652], [-9.449, 0.0, 8.652], [-6.299, 0.0, 8.652], [-3.15, 0.0, 8.652], [0.0, 0.0, 8.652], [-17.322, -0.003, 10.229], [-14.175, -0.001, 10.202], [-11.022, -0.002, 10.202], [-7.877, -0.002, 10.229], [-4.735, -0.001, 10.242], [-1.575, -0.001, 10.243], [-20.464, -0.002, 10.242], [-17.322, 2.224, 10.273], [-14.179, 2.225, 10.234], [-11.017, 2.225, 10.233], [-7.873, 2.225, 10.273], [-4.728, 2.226, 10.277], [-1.574, 2.226, 10.278], [-20.467, 2.225, 10.278], [-18.876, 2.226, 11.834], [-15.735, 2.226, 11.8], [-12.599, 2.226, 11.759], [-9.463, 2.226, 11.8], [-6.323, 2.226, 11.835], [-3.161, 2.226, 11.835], [-22.038, 2.226, 11.835], [-18.872, -0.001, 11.886], [-15.742, -0.001, 11.842], [-12.599, -0.001, 11.82], [-9.458, -0.001, 11.842], [-6.328, -0.002, 11.886], [-3.165, -0.001, 11.886], [-22.036, -0.001, 11.886], [-17.251, -0.001, 13.462], [-14.134, -0.001, 13.346], [-11.064, -0.001, 13.346], [-7.947, -0.001, 13.462], [-4.759, -0.001, 13.465], [-1.576, -0.001, 13.457], [-20.44, -0.001, 13.466], [-17.267, 2.226, 13.257], [-14.148, 2.226, 13.179], [-11.05, 2.226, 13.179], [-7.932, 2.226, 13.258], [-4.758, 2.226, 13.254], [-1.576, 2.226, 13.249], [-20.441, 2.226, 13.254], [-22.011, 4.454, 15.538], [-40.775, 8.904, 15.542], [-28.517, 4.45, 15.542], [-25.234, 8.909, 15.539], [-37.287, 4.455, 15.575], [-32.005, 8.909, 15.576], [-23.605, 2.254, 19.132], [-42.047, 4.493, 19.449], [-30.848, 2.253, 19.212], [-27.202, 4.493, 19.449], [-38.418, 2.253, 19.208], [-34.626, 4.491, 19.213], [-24.684, 4.491, 22.784], [-21.009, 2.264, 22.784], [-32.033, 4.491, 22.784], [-28.358, 2.264, 22.784], [-39.382, 4.491, 22.784], [-35.707, 2.264, 22.784], [-22.234, 4.491, 26.286], [-40.607, 6.718, 26.286], [-29.583, 4.491, 26.286], [-25.908, 6.718, 26.286], [-36.932, 4.491, 26.286], [-33.258, 6.718, 26.286]]}, "work_of_adhesion_is_capped": "The calculated work to part is larger than the metal's own work of cohesion, so the work of adhesion is the latter. The work to part is the interface's, and a margin of under about 0.1 J/m² doesn't settle which would break first.", "notes_on_the_results": {"warnings": ["The first layer's atoms have moved sideways against one another by 1.3 Å in rms, so that layer has turned or rearranged under the rest of the film, and the results are for that structure. In PET-MAD this placing takes 2.51 J/m² to part, against a median of 2.51 for all 16."]}, "run_times": ["search of a film's placings with PET-MAD (108 atoms): 139 s on 16 vCPUs (AMD EPYC).", "r²SCAN+rVV10 relaxation of a slab, 6 runs (24 to 108 atoms): 47 to 789 s each on 16 vCPUs (AMD EPYC, Intel Xeon)."]}